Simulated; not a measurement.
{"formula": "Li2La2Si3", "space_group": "Cmcm", "property": "relaxed structure and formation energy", "method": {"name": "r²SCAN", "program": "dft", "known_error": "On alloys and other crystals with few anions or none in our tests, it missed measured formation enthalpies by 0.05 eV per atom and volumes by 1.5% on average. Its competing phases and elements may have used one too. Put on one zero, their energies agreed within 0.13 meV per atom in nine of ten, but about one magnetic run in fifty ended in another state."}, "notes": ["A learned potential took the relaxation's first steps, and DFT finished it. No distortion of lower symmetry was looked for, except any that an order of spins or orbitals brings, so the crystal may be unstable against one.", "The hull is built from a list of measured and predicted phases of these elements, in the same method. Most of those were relaxed by a learned potential and then loosely by DFT, which in a few left the potential's cell as it was.", "The states at the Fermi level are averaged over about 0.1 eV.", "A label such as La1 counts that element's sites, in the structure's order.", "The formation energy is relative to bcc Li, double hcp La and diamond Si.", "Our list of phases has no other structure of this formula, so none was compared."], "structure": {"cell": {"a": 4.524, "b": 18.851, "c": 6.927}, "sites": [["Li", "8f", 0, 0.1878, 0.0605], ["La", "4c", 0, 0.3396, 0.25], ["La", "4c", 0, 0.5524, 0.25], ["Si", "4c", 0, 0.7196, 0.25], ["Si", "8f", 0, 0.0563, 0.578]], "relaxed_in": "r²SCAN", "before_relaxation": {"source": "a calculated one from the Materials Project", "space_group": "Cmcm", "cell": {"a": 4.523, "b": 18.806, "c": 6.917}, "sites": [["Li", "8f", 0, 0.1876, 0.0609], ["La", "4c", 0, 0.3397, 0.25], ["La", "4c", 0, 0.5523, 0.25], ["Si", "4c", 0, 0.7198, 0.25], ["Si", "8f", 0, 0.0564, 0.5777]]}}, "values": {"formation_energy_eV_per_atom": -0.686, "energy_above_hull_meV_per_atom": 0, "cohesive_energy_eV_per_atom": 4.26, "band_gap_eV": 0.0, "states_at_fermi_level_per_eV_per_atom": 0.14, "unenhanced_sommerfeld_coefficient_mJ_per_K2_per_mol_of_atoms": 0.32, "density_g_per_cm3": 4.23, "volume_Å3_per_atom": 21.1, "magnetic_order": "none", "dimensions_of_bonding": 3, "is_polar": false, "nearest_neighbours_Å": {"Si–Si": 2.38, "Li–Li": 2.63, "Li–Si": 2.66, "La–Si": 3.15, "Li–La": 3.15}, "neighbours": {"Li": "1 Li at 2.63 Å, 4 Si (1 at 2.66, 2 at 2.68 and 1 at 2.77 Å) and 5 La (1 at 3.15, 2 at 3.16 and 2 at 3.65 Å) [2 more Li at 3.37 Å]", "La1": "6 Li (2 at 3.15 and 4 at 3.16 Å), 8 Si (2 at 3.20, 4 at 3.22 and 2 at 3.64 Å) and 3 La (1 at 4.01 and 2 at 4.02 Å)", "La2": "9 Si (1 at 3.15, 4 at 3.21 and 4 at 3.28 Å), 4 Li at 3.65 Å and 5 La (2 at 3.99, 1 at 4.01 and 2 at 4.02 Å)", "Si1": "6 Li (4 at 2.68 and 2 at 2.77 Å) and 5 La (1 at 3.15, 2 at 3.20 and 2 at 3.64 Å)", "Si2": "2 Si at 2.38 Å (117° apart), 1 Li at 2.66 Å and 6 La (2 at 3.21, 2 at 3.22 and 2 at 3.28 Å)"}, "lowest_mixture_of_other_formulas": [{"formula": "Li12La11Si16", "space_group": "Immm", "share_of_atoms": 0.796, "formation_energy_eV_per_atom": -0.665, "structure_is_by_analogy": true}, {"formula": "LiLa2Si3", "space_group": "Fmmm", "share_of_atoms": 0.122, "formation_energy_eV_per_atom": -0.739, "structure_is_from": "Alexandria"}, {"formula": "LiLaSi2", "space_group": "Pnma", "share_of_atoms": 0.082, "formation_energy_eV_per_atom": -0.667, "structure_is_by_analogy": true}], "energy_above_that_mixture_meV_per_atom": -12}, "notes_on_the_results": {"notes": ["The relaxed crystal is itself among the listed phases, one from the Materials Project, and the Materials Project or the COD lists a sample in its space group.", "No moments survive from a start with parallel spins.", "It has no gap, as the valence and conduction bands overlap, by at least 0.33 eV."]}, "run_times": {"relaxation_and_ground_state": ["r²SCAN single point, 2 runs (14 atoms): 11 s (135 k-points, light settings) and 15 s (36 k-points, spin-polarised) on 4 vCPUs (AMD EPYC).", "r²SCAN single point, 2 runs (14 atoms): 8 s (135 k-points, spin-polarised, light settings) and 10 s (360 k-points) on 16 vCPUs (AMD EPYC).", "r²SCAN relaxation, 2 runs (14 atoms): 6 s (60 k-points, 6 steps) and 9 s (120 k-points, 3 steps) on 16 vCPUs.", "r²SCAN single point with band energies, 4 runs (14 atoms, 162 k-points): from 6 s (bands at 26 k-points) to 21 s (bands at 494 k-points) on 16 vCPUs, summing to 46 s.", "Together these used 23 vCPU-minutes."]}}